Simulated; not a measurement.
{"formula": "Ni2ZrSn", "space_group": "Fm-3m", "property": "relaxed structure and ground state", "method": {"name": "PBE0", "program": "dft", "in_general": "The crystal is relaxed with density functional theory in a plane-wave PAW code, using PBE0, a hybrid functional with a quarter of exact exchange, with spin. DFT starts from a learned potential's guess (PET-MAD or PET-OMat) where that lies near the starting structure, and from the starting structure too where the guess goes far. A few collinear magnetic orders are tried wherever a moment survives, and the relaxation keeps the starting symmetry unless such an order lowers it. All this is at 0 K, for perfectly ordered crystals, without zero-point energy, spin–orbit coupling, a Hubbard U or long-range dispersion forces. Here r²SCAN relaxes each crystal first and searches its magnetic orders. PBE0 then relaxes it again on a coarser k-mesh, and its energy is corrected to the usual mesh by the change that r²SCAN shows between the two. In HSE06, where we tested it, that leaves an error of about 2 meV per atom in an insulator, and up to 20 in a metal. Where both functionals give a crystal no moments and a gap of over 0.15 eV, and r²SCAN shows that the coarser mesh displaces its structure, that is corrected in the same way.", "caveats": ["Elemental Ni's magnetic order and energy are in doubt, since its d orbitals have several states. In our tests in HSE06, a ferromagnet of lower symmetry lay 0.05 eV per atom below the cubic one that was compared."]}, "notes": ["PBE0 began from r²SCAN's result, and ran on a coarser k-mesh. Its energy is corrected to the usual mesh by the change that r²SCAN shows between the two, which in a metal leaves it uncertain by 5 to 20 meV per atom.", "Elemental Ni's magnetic order and energy are in doubt, since its d orbitals have several states. In our tests in HSE06, a ferromagnet of lower symmetry lay 0.05 eV per atom below the cubic one that was compared."], "structure": {"cell": {"a": 6.253}, "sites": [["Ni", "8c", 0.25, 0.25, 0.25], ["Zr", "4a", 0, 0, 0], ["Sn", "4b", 0.5, 0.5, 0.5]], "relaxed_in": "PBE0", "starting_structure": "a measured one from the Crystallography Open Database", "before_relaxation": {"space_group": "Fm-3m", "cell": {"a": 6.276}, "sites": [["Ni", "8c", 0.25, 0.25, 0.25], ["Zr", "4a", 0, 0, 0], ["Sn", "4b", 0.5, 0.5, 0.5]]}}, "values": {"volume_Å3_per_atom": 15.28, "density_g_per_cm3": 8.89, "formation_energy_eV_per_atom": -0.604, "band_gap_eV": 0.0, "magnetic_order": "none"}, "measured": ["Measured at an unlisted temperature: a = 6.276 Å (Journal of Magnetism and Magnetic Materials 30, 374, 1983; COD 1539558). The relaxed volume is 1.1% smaller."], "notes_on_the_results": {"notes": ["Relaxed Ni₂ZrSn: space group Fm-3m, 4 atoms in the primitive cell, 15.28 Å³ per atom, 8.89 g/cm³", "Neighbours: Ni has 4 Zr at 2.71 Å, 4 Sn at 2.71 Å and 6 Ni at 3.13 Å. Zr has 8 Ni at 2.71 Å and 6 Sn at 3.13 Å. Sn has 8 Ni at 2.71 Å and 6 Zr at 3.13 Å.", "Formation energy: −0.604 eV per atom, from fcc Ni (space group Fm-3m, antiferromagnetic in the lowest state that our search found in PBE0, unlike the real metal), hcp Zr (space group P6_3/mmc) and grey Sn (space group Fd-3m).", "Magnetism: no moments. No lower state with moments came from a search in r²SCAN, or from a start with high spins in PBE0.", "r²SCAN had relaxed the crystal to 15.36 Å³ per atom.", "Band gap (PBE0): none, so it is a metal."]}, "run_times": {"this_calculation": ["r²SCAN single point, 6 runs (4 atoms): from 3 s (5×5×5 k-mesh, spin-polarised) to 5 s (15×15×15 k-mesh) on 4 vCPUs (AMD EPYC), summing to 20 s.", "r²SCAN relaxation, 2 runs (4 atoms): 4 s (9×9×9 k-mesh, 5 steps) and 7 s (15×15×15 k-mesh, 4 steps) on 4 vCPUs (AMD EPYC).", "PBE0 single point, 3 runs (4 atoms, 7×7×7 k-mesh): from 36 s to 2.1 min (spin-polarised) on 16 vCPUs, summing to 4.7 min.", "PBE0 relaxation (4 atoms, 7×7×7 k-mesh, 4 steps): 54 s on 16 vCPUs (AMD EPYC).", "Together these used 91 vCPU-minutes."]}}